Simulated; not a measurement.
{"formula": "NiIr", "space_group": "R-3m", "property": "relaxed structure and formation energy", "method": {"name": "r²SCAN", "program": "dft", "known_error": "On magnetic metals in our tests, it missed measured formation enthalpies by 0.08 eV per atom and volumes by 2% on average. Its competing phases and elements may have used any of our builds. Put on one zero, their energies agreed within 0.13 meV per atom in nine of ten, but about one magnetic run in fifty ended in another state."}, "notes": ["A learned potential took the relaxation's first steps, and DFT finished it. No distortion of lower symmetry was looked for, except any that an order of spins or orbitals brings, so the crystal may be unstable against one.", "The values with spin–orbit coupling rest on a further run, with no atom moved and the spins started along c. All the others leave it out.", "The hull is built from a list of measured and predicted phases of these elements, in the same method. Most of those were relaxed by a learned potential and then loosely by DFT, which in a few left the potential's cell as it was.", "In our tests the cohesive energies of 22 transition metals missed by 0.4 eV per atom on average, and a compound carries its elements' errors in proportion.", "The states at the Fermi level are averaged over about 0.1 eV.", "The formation energy is relative to ferromagnetic fcc Ni and fcc Ir.", "r²SCAN can give a metal moments that are too large, or that the real one lacks, and can choose the wrong order."], "structure": {"cell": {"a": 2.655, "c": 24.994}, "sites": [["Ni", "6c", 0, 0, 0.128], ["Ir", "6c", 0, 0, 0.3784]], "relaxed_in": "r²SCAN", "before_relaxation": {"source": "a calculated one from the Alexandria database", "space_group": "R-3m", "cell": {"a": 2.679, "c": 25.119}, "sites": [["Ni", "6c", 0, 0, 0.1277], ["Ir", "6c", 0, 0, 0.3781]]}}, "values": {"formation_energy_eV_per_atom": 0.069, "energy_above_hull_meV_per_atom": 90, "cohesive_energy_eV_per_atom": 5.82, "band_gap_eV": 0.0, "states_at_fermi_level_per_eV_per_atom": 1.1, "unenhanced_sommerfeld_coefficient_mJ_per_K2_per_mol_of_atoms": 2.6, "density_g_per_cm3": 16.39, "volume_Å3_per_atom": 12.71, "magnetic_order": "antiferromagnetic", "kind_of_order_is_decided_in_this_method": true, "net_moment_μB_per_formula_unit": 0.0, "formation_energy_with_spin_orbit_eV_per_atom": 0.062, "band_gap_with_spin_orbit_eV": 0.0, "states_at_fermi_level_with_spin_orbit_per_eV_per_atom": 1.15, "dimensions_of_bonding": 3, "is_polar": false, "nearest_neighbours_Å": {"Ni–Ni": 2.47, "Ni–Ir": 2.58}, "neighbours": {"Ni": "9 Ni (3 at 2.47 and 6 at 2.65 Å) and 3 Ir at 2.58 Å [cuboctahedron]", "Ir": "3 Ni at 2.58 Å and 9 Ir (6 at 2.65 and 3 at 2.73 Å) [cuboctahedron]"}, "lowest_mixture_of_other_formulas": [{"formula": "NiIr2", "space_group": "Immm", "share_of_atoms": 0.75, "formation_energy_eV_per_atom": -0.007, "structure_is_from": "Alexandria"}, {"formula": "Ni", "share_of_atoms": 0.25}], "energy_above_that_mixture_meV_per_atom": 74}, "notes_on_the_results": {"notes": ["The crystal lies 90 meV per atom above another structure of this formula, one from Alexandria in space group I4_1/amd. That structure has a formation energy of −0.021 eV per atom and 12.4 Å³ per atom, and is listed with 4 atoms in its primitive cell. On its own mesh of k-points, that structure's gap is zero in r²SCAN."]}, "run_times": {"relaxation_and_ground_state": ["The learned potential PET-OMat, first guess at the structure, which DFT may not use (4 atoms): 10 s on 4 vCPUs (AMD EPYC).", "r²SCAN single point, 8 runs: from 7 s (4 atoms, 784 k-points, light settings) to 15 s (4 atoms, 784 k-points, spin-polarised, light settings) on 4 vCPUs (Intel Xeon), summing to 79 s.", "r²SCAN single point, 8 runs (spin-polarised): from 9 s (8 atoms, 392 k-points, light settings) to 36 s (8 atoms, 2,700 k-points) on 16 vCPUs (Intel Xeon), summing to 2.5 min.", "r²SCAN relaxation (4 atoms, 784 k-points, spin-polarised, 6 steps): 14 s on 4 vCPUs (Intel Xeon).", "r²SCAN relaxation, 5 runs (spin-polarised): from 14 s (8 atoms, 392 k-points, 5 steps) to 34 s (4 atoms, 5,400 k-points, 5 steps) on 16 vCPUs (Intel Xeon), summing to 2.0 min.", "r²SCAN single point with band energies (8 atoms, 2,700 k-points, bands at 266 k-points, spin-polarised): 25 s on 16 vCPUs (Intel Xeon).", "r²SCAN single point with density of states (8 atoms, 256 k-points, 2,048-point k-mesh for the density of states, spin-polarised): 18 s on 16 vCPUs (Intel Xeon).", "r²SCAN+SOC single point with density of states (8 atoms, 256 k-points, 2,048-point k-mesh for the density of states): 67 s on 16 vCPUs (Intel Xeon).", "Together these used 1.8 vCPU-hours."]}}